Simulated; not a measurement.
{"formula": "C11H9BrN4S", "space_group": "Pc", "property": "relaxed structure and formation energy", "method": {"name": "r²SCAN+rVV10", "program": "dft", "known_error": "On molecular and organic crystals with hydrogen in our tests, none with a Hubbard U, it put 14 formation energies 0.1 eV per atom below their measured enthalpies, and made volumes 5% too small, on average. Its competing phases and elements may have used any of our builds. Put on one zero, their energies agreed within 0.13 meV per atom in nine of ten, but about one magnetic run in fifty ended in another state."}, "notes": ["The hull is built from a list of measured and predicted phases of these elements, in the same method. Most of those were relaxed by a learned potential and then loosely by DFT, which in a few left the potential's cell as it was.", "The formation energy leaves out zero-point energy, which matters with so much hydrogen.", "The cohesive energy is relative to free atoms, and not to free molecules.", "An organic compound can lie far above the hull and still keep, since its bonds change only over high barriers.", "The groups are judged by their atoms' distances, and leave out bonds to metals.", "A label such as C1 counts that element's sites, in the structure's order.", "The formation energy is relative to graphite, H₂ molecules, N₂ molecules, orthorhombic S₈ and solid Br₂.", "Our list of phases has no other structure of this formula, so none was compared.", "In a crystal of molecules, the gap in r²SCAN+rVV10 was typically 35 to 45% narrower than by G₀W₀ in our tests."], "structure": {"cell": {"a": 3.936, "b": 13.285, "c": 10.775, "beta": 98.58}, "sites": [["C", "2a", 0, 0.0741, 0], ["C", "2a", 0.0654, 0.365, 0.5129], ["C", "2a", 0.1418, 0.401, 0.635], ["C", "2a", 0.1658, 0.2174, 0.089], ["C", "2a", 0.164, 0.2698, 0.4801], ["C", "2a", 0.203, 0.3267, 0.1098], ["C", "2a", 0.3272, 0.341, 0.7255], ["C", "2a", 0.3504, 0.21, 0.5723], ["C", "2a", 0.439, 0.2449, 0.6955], ["C", "2a", 0.6561, 0.1853, 0.7916], ["C", "2a", 0.7661, 0.0812, 0.7613], ["H", "2a", -0.0491, 0.3618, 0.1061], ["H", "2a", 0.0563, 0.4748, 0.6593], ["H", "2a", 0.1002, 0.2412, 0.3853], ["H", "2a", 0.3542, 0.34, 0.2014], ["H", "2a", 0.329, 0.3623, 0.0373], ["H", "2a", 0.3866, 0.368, 0.8209], ["H", "2a", 0.4257, 0.1358, 0.5452], ["H", "2a", 0.5871, 0.0462, 0.6868], ["H", "2a", 1.0195, 0.0826, 0.7315], ["N", "2a", 0.2009, 0.0539, 0.1051], ["N", "2a", 0.3077, 0.1451, 0.1611], ["N", "2a", 0.7619, 0.2306, 0.8967], ["N", "2a", 0.9704, 0.1765, 0.9848], ["S", "2a", 0.7763, 0.0061, 0.3916], ["Br", "2a", 0.8222, 0.4513, 0.39]], "relaxed_in": "r²SCAN+rVV10", "before_relaxation": {"source": "a measured one from the Crystallography Open Database", "space_group": "Pc", "cell": {"a": 4.005, "b": 13.424, "c": 10.938, "beta": 99.65}, "sites": [["C", "2a", 0, 0.0749, 0], ["C", "2a", 0.0844, 0.3639, 0.5099], ["C", "2a", 0.153, 0.3988, 0.6335], ["C", "2a", 0.181, 0.2173, 0.0883], ["C", "2a", 0.183, 0.2704, 0.4809], ["C", "2a", 0.233, 0.324, 0.1064], ["C", "2a", 0.3438, 0.3397, 0.7227], ["C", "2a", 0.369, 0.2109, 0.5719], ["C", "2a", 0.456, 0.245, 0.6958], ["C", "2a", 0.669, 0.1867, 0.7902], ["C", "2a", 0.769, 0.0807, 0.7636], ["H", "2a", 0.0181, 0.3574, 0.0912], ["H", "2a", 0.0717, 0.4603, 0.6545], ["H", "2a", 0.1256, 0.2466, 0.4002], ["H", "2a", 0.342, 0.3365, 0.19], ["H", "2a", 0.3731, 0.3484, 0.0498], ["H", "2a", 0.3994, 0.3639, 0.8032], ["H", "2a", 0.4376, 0.1478, 0.5511], ["H", "2a", 0.6142, 0.0559, 0.6924], ["H", "2a", 0.9944, 0.0815, 0.742], ["N", "2a", 0.195, 0.0529, 0.1047], ["N", "2a", 0.3148, 0.1444, 0.1601], ["N", "2a", 0.78, 0.232, 0.8939], ["N", "2a", 0.9881, 0.174, 0.9833], ["S", "2a", 0.767, 0.0042, 0.3925], ["Br", "2a", 0.8399, 0.449, 0.3889]]}}, "values": {"formation_energy_eV_per_atom": 0.079, "energy_above_hull_meV_per_atom": 324, "cohesive_energy_eV_per_atom": 4.9, "band_gap_eV": 2.48, "gap_is_direct": false, "least_direct_gap_eV": 2.5, "density_g_per_cm3": 1.84, "volume_Å3_per_atom": 10.71, "magnetic_order": "none", "covalent_groups_of_non_metals_per_formula_unit": {"C11H9BrN4S": 1}, "dimensions_of_bonding": 0, "is_polar": true, "nearest_neighbours_Å": {"C–H": 1.08, "C–N": 1.29, "N–N": 1.36, "C–C": 1.38, "C–S": 1.72, "C–Br": 1.9}, "neighbours": {"C1": "2 N at 1.31 and 1.37 Å (110° apart) and 1 S at 1.72 Å", "C2": "2 C at 1.39 Å (122° apart) and 1 Br at 1.90 Å", "C3, C5, C7 and C8": "1 H at 1.08 Å and 2 C at 1.38 to 1.40 Å (C–C–C 118 to 121°)", "C4": "2 N at 1.31 and 1.37 Å and 1 C at 1.47 Å", "C6": "3 H at 1.09 Å and 1 C at 1.47 Å", "C9": "3 C (2 at 1.40 and 1 at 1.47 Å)", "C10": "1 N at 1.29 Å and 2 C at 1.47 and 1.50 Å", "C11": "2 H at 1.09 Å (108° apart), 1 C at 1.50 Å and 1 S at 1.82 Å (C–C–S 113°)", "H1, H2, H3, H4, H5, H6, H7, H8 and H9": "1 C at 1.08 to 1.09 Å", "N1, N2 and N3": "1 C at 1.29 to 1.31 Å and 1 N at 1.36 to 1.39 Å (C–N–N 108 to 116°)", "N4": "1 N at 1.36 Å and 2 C at 1.37 Å", "S": "2 C at 1.72 and 1.82 Å (95° apart)", "Br": "1 C at 1.90 Å"}, "lowest_mixture_of_other_formulas": [{"formula": "C", "share_of_atoms": 0.378}, {"formula": "NH4Br", "space_group": "P-43m", "share_of_atoms": 0.231, "formation_energy_eV_per_atom": -0.6, "structure_is_from": "the Materials Project"}, {"formula": "C3H6N6", "space_group": "P2_1/c", "share_of_atoms": 0.224, "formation_energy_eV_per_atom": -0.23}, {"formula": "(NH4)2S5", "space_group": "P2_1/c", "share_of_atoms": 0.096, "formation_energy_eV_per_atom": -0.3, "structure_is_from": "the Materials Project"}, {"formula": "(NH4)2S", "space_group": "Fm-3m", "share_of_atoms": 0.07, "formation_energy_eV_per_atom": -0.377, "structure_is_from": "OQMD"}], "energy_above_that_mixture_meV_per_atom": 324}, "measured": ["Measured at 100 K: a = 4.005 Å, b = 13.424 Å, c = 10.938 Å and β = 99.65° (Fun et al., Acta Crystallographica E, 2012; COD 2235031). The relaxed volume is 3.9% smaller. In the measured cell, the relaxed fractional coordinates put every atom but H within 0.10 Å of its measured place, and every H within 0.30 Å. A measured place of H is often rough, above all where it was found with X-rays, which hardly see H and put it too near the atom that it is bonded to."], "notes_on_the_results": {"notes": ["DFT reaches this structure both by itself and after a learned potential has taken the relaxation's first steps. No distortion of lower symmetry was looked for, except any that an order of spins or orbitals brings, so the crystal may be unstable against one.", "The strongest bonds, judged by their lengths, form separate C₁₁H₉N₄SBr groups, and the shortest contact between those is H–N at 2.11 Å. Between atoms other than H it is C–N at 3.14 Å.", "No moments survive from a start with parallel spins.", "The band gap is indirect, from a point near k = (0.21, 0.5, 0) to the zone-boundary point k = (0, 0.5, 0). The least direct gap lies at the zone-boundary point k = (0, 0.5, 0). Here k is in the reciprocal axes of the conventional cell."]}, "run_times": {"relaxation_and_ground_state": ["The learned potential PET-MAD, first guess at the structure, which DFT may not use (52 atoms): 42 s on 4 vCPUs (AMD EPYC).", "r²SCAN+rVV10 single point, 2 runs (52 atoms, spin-polarised): 20 s (16 k-points) and 23 s (20 k-points) on 16 vCPUs (AMD EPYC).", "r²SCAN+rVV10 relaxation, 4 runs (52 atoms): from 11 s (20 k-points, 2 steps) to 36 s (16 k-points, 15 steps) on 16 vCPUs (AMD EPYC), summing to 98 s.", "r²SCAN+rVV10 single point with band energies, 2 runs (52 atoms, 20 k-points): 11 s (bands at 15 k-points) and 25 s (bands at 56 k-points) on 16 vCPUs (AMD EPYC).", "Together these used 50 vCPU-minutes."]}}